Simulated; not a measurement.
{"reaction": "AsH2(NEtMe) → AsH3 + MeN=CHMe", "what": "β-Hydride elimination from NEtMe in (ethylmethylamino)arsine, in the gas", "ligands": {"NEtMe": "ethylmethylamido"}, "about": "Each species is calculated as one uncharged molecule in vacuum, in its lowest form found, whatever its form in a real solid, liquid or vapour. Molecules are chosen to fill series, and some have never been made.", "series": ["β-Hydride elimination from NEtMe in MH2(NEtMe), in the gas", "β-Hydride elimination from X in AsH2X, in the gas"], "method": {"program": "The DFT code, in Gaussian basis sets, with all electrons and scalar relativity (X2C).", "structures": "Shapes, conformers and spins were searched with the learned potential OrbMol-v2. The lowest few of each spin were then relaxed in PBE0-D3(BJ), which also gave the harmonic vibrations. That used x2c-TZVPPall on C and H, and the energies' basis on other atoms.", "energies": "Single points on those structures, each with a search for lower electronic states, in x2c-TZVPPall (quadruple zeta from K on) with added diffuse functions, and with no counterpoise correction. Open shells are unrestricted, and so is a singlet where that lowers it. Each species has the spin that is lowest in ωB97M-V, which is the main method. ωB97M(2) is a double hybrid.", "CCSD(T)": "On restricted Hartree–Fock orbitals, in x2c-TZVPPall, plus MP2's change on going to x2c-QZVPPall with added diffuse functions. Hf to Hg instead have cc-pwCVTZ-PP and cc-pwCVQZ-PP, with core potentials. The valence is correlated, with any shells just under it, and the rest is frozen. It isn't extrapolated to a complete basis.", "thermal_terms": "An ideal gas at 1 bar, of rigid rotors with PBE0-D3(BJ)'s unscaled harmonic vibrations. The entropy of modes under about 100 cm⁻¹ is damped by Grimme's formula. Only one conformer counts, so entropies and free energies of floppy molecules are rough. All the methods share these terms, and the spin–orbit shift.", "charges_and_bond_orders": "Intrinsic charges and spin populations come from the DFT code's own form of intrinsic atomic orbitals, and bond orders are Wiberg–Mayer indices in similar orbitals.", "spin_orbit_coupling": "Only degenerate radicals' first-order lowering is counted, from their PBE0 orbitals, or for a free atom from the DFT code's built-in PBE atom."}, "check_against_measurements": "This kind of step is unchecked, as the check had no such case. On 16 measured enthalpies of reductive elimination (of H2, CH4, SiH4 or a halogen, mostly from groups 13 and 14), ωB97M-V is off by a mean of 11 kJ/mol (3.7%), and passes the marks that were set beforehand.", "check_of_the_search": "Of 139 random reactions that were searched again, with 2.5 times the effort and other random starts, 0 of 263 species and 2 of 32 saddles came out over 4 kJ/mol lower. The largest fall in a barrier was 41 kJ/mol (13%). The reaction enthalpies moved by a mean of 0.1 kJ/mol (0.04%). That leaves out 1 whose repeat hadn't ended.", "products_less_reactants": {"enthalpy_at_298_K_kJ_per_mol": {"ωB97M-V": 39.9, "PBE0-D3(BJ)": 46.9, "r²SCAN-D4": 37.0, "ωB97M(2)": 42.8, "CCSD(T)": 38.7}, "agreement": "The 5 values agree on its sign. They span 10 kJ/mol, or 25% of ωB97M-V's.", "its_parts_kJ_per_mol": {"ωB97M-V electronic energy": 57.2, "spin–orbit shift": 0.0, "PBE0-D3(BJ) zero-point energy": -21.6, "heating to 298 K": 4.3}, "PBE0-D3(BJ)_entropy_at_298_K_J_per_mol_K": 156, "ωB97M-V_Gibbs_energy_at_1_bar_kJ_per_mol": {"298 K": -7, "500 K": -39, "700 K": -71}, "D3(BJ)_dispersion's_part_of_PBE0's_value_kJ_per_mol": 13.3}, "barrier": {"path": "One step, in the reactant's spin, in which a hydrogen moves from the ligand's β carbon to the centre, through a four-membered ring. No other mechanism was searched, and one may be faster.", "search": "It's the lowest found in 40 tries with the learned potential OrbMol-v2, refined in ωB97M-V. Only the potential's own saddle, which lies close by, was followed downhill to both sides.", "check_against_measurements": "This reaction counts as unchecked, as the check had too few cases like it. A check on 9 measured activation energies (of β-hydride elimination from alkyls of B, Al and Ga, and of the decay of SiH4, Si2H6 and GeH4) missed its marks, as only 5 gave a saddle in PBE0. With ωB97M-V added for such saddles, 9 of the same cases give one, and ωB97M-V is off by a mean of 10 kJ/mol (6.3%), and most on Si2H6, whose saddle lies under its products. Its changes between like molecules are 83% off, and too few are clear for a verdict.", "notes": ["PBE0-D3(BJ) gave no saddle here that could be followed down to both sides, so for this barrier the structures and vibrations of the saddle and the reactants are ωB97M-V's."], "from_the_separate_reactants_to_the_saddle_without_tunnelling": {"enthalpy_at_298_K_kJ_per_mol": {"ωB97M-V": 272.1, "PBE0-D3(BJ)": 248.2, "r²SCAN-D4": 228.8, "ωB97M(2)": 268.9, "CCSD(T)": 250.0}, "agreement": "The 5 values agree on its sign. They span 43 kJ/mol, or 16% of ωB97M-V's.", "its_parts_kJ_per_mol": {"ωB97M-V electronic energy": 290.4, "spin–orbit shift": 0.0, "ωB97M-V zero-point energy": -17.9, "heating to 298 K": -0.4}, "ωB97M-V_entropy_at_298_K_J_per_mol_K": -1, "ωB97M-V_Gibbs_energy_at_1_bar_kJ_per_mol": {"298 K": 272, "500 K": 272, "700 K": 272}, "D3(BJ)_dispersion's_part_of_PBE0's_value_kJ_per_mol": 1.5}, "saddle_in_ωB97M-V_with_PBE0's_charges_and_orders": {"imaginary_wavenumber_cm⁻¹": 1148, "breaking": [{"bond": "C–H", "length_Å": 1.308, "order": 0.53}, {"bond": "As–N", "length_Å": 2.491, "order": 0.58}], "forming": [{"bond": "As–H", "length_Å": 1.864, "order": 0.43}], "moving_hydrogen's_intrinsic_charge_e": 0.1, "centre's_intrinsic_charge_e": 0.17, "atoms_Å": "As 0.000 0.000 0.000; H -1.075 1.101 -0.299; H 0.216 0.624 1.354; C 2.789 -1.984 -0.346; C 2.197 -1.245 0.837; N 1.077 -1.781 1.368; C 0.876 -1.477 2.775; H 2.000 -2.220 -1.058; H 3.235 -2.921 -0.016; H 3.551 -1.386 -0.845; H 1.842 -0.131 0.252; H 2.917 -0.810 1.540; H 1.445 -2.199 3.369; H 1.214 -0.474 3.064; H -0.173 -1.585 3.038"}}, "rates": {"method": "Transition-state theory for this one path, with no tunnelling or recrossing. It's capped where the step or its reverse would outrun the collisions of hard spheres 5 Å across. It's the forward rate alone, in the high-pressure limit, so a small molecule at a reactor's pressure can be far slower, and a surface far faster. The rates aren't checked against measurements, and an error of 10 kJ/mol changes one 8-fold at 300 °C. The methods share their entropies, whose error can be tenfold too, and isn't in the spread.", "200 °C": {"log10_of_the_rate_per_s": {"ωB97M-V": -17.1, "PBE0-D3(BJ)": -14.4, "r²SCAN-D4": -12.3, "ωB97M(2)": -16.7, "CCSD(T)": -14.6}, "spread_across_methods_in_powers_of_ten": 4.8, "in_ωB97M-V": {"set_by": "the saddle", "ΔH_kJ_per_mol": 272, "log10_of_the_prefactor_of_exp(−ΔH/RT)_per_s": 13.0}}, "300 °C": {"log10_of_the_rate_per_s": {"ωB97M-V": -11.7, "PBE0-D3(BJ)": -9.6, "r²SCAN-D4": -7.8, "ωB97M(2)": -11.4, "CCSD(T)": -9.7}, "spread_across_methods_in_powers_of_ten": 4.0, "in_ωB97M-V": {"set_by": "the saddle", "ΔH_kJ_per_mol": 272, "log10_of_the_prefactor_of_exp(−ΔH/RT)_per_s": 13.1}}, "400 °C": {"log10_of_the_rate_per_s": {"ωB97M-V": -8.0, "PBE0-D3(BJ)": -6.1, "r²SCAN-D4": -4.6, "ωB97M(2)": -7.7, "CCSD(T)": -6.3}, "spread_across_methods_in_powers_of_ten": 3.4, "in_ωB97M-V": {"set_by": "the saddle", "ΔH_kJ_per_mol": 272, "log10_of_the_prefactor_of_exp(−ΔH/RT)_per_s": 13.1}}}, "species": [{"species": "AsH2(NEtMe)", "name": "(ethylmethylamino)arsine", "formula": "C3H10AsN", "spin": "singlet", "starts_relaxed": {"by the learned potential": 68, "by DFT, until clearly higher": 3}, "in_PBE0-D3(BJ)": {"bonds_to_the_centre": [{"ligand": "H", "count": 1, "distances_Å": {"As–H": 1.522}, "bond_order": 0.97, "relaxed_force_constant_N_per_m": 276, "ligand's_intrinsic_charge_e": -0.03}, {"ligand": "H", "count": 1, "distances_Å": {"As–H": 1.54}, "bond_order": 0.94, "relaxed_force_constant_N_per_m": 248, "ligand's_intrinsic_charge_e": -0.07}, {"ligand": "NEtMe", "count": 1, "distances_Å": {"As–N": 1.847}, "bond_order": 0.93, "relaxed_force_constant_N_per_m": 293, "ligand's_intrinsic_charge_e": -0.25}], "angles_degrees": {"H–As–H": [91], "H–As–N": [95, 100]}, "centre's_charge_e": {"intrinsic": 0.35, "Bader": 1.05}, "dipole_moment_D": 0.94, "highest_filled_level_eV": -6.36, "orbital_gap_eV": 6.06, "zero_point_energy_kJ_per_mol": 331.8, "entropy_at_298_K_J_per_mol_K": 361, "strongest_harmonic_infrared_bands_[cm⁻¹,km/mol]": [[789, 58], [2073, 160], [2177, 122], [2973, 64], [3050, 57]], "atoms_Å": "As 0.000 0.000 0.000; H -1.477 0.133 0.340; H 0.373 0.153 1.487; C 2.379 -2.458 0.277; C 1.187 -2.421 -0.669; N -0.034 -1.841 -0.136; C -0.619 -2.575 0.962; H 2.165 -3.043 1.173; H 2.662 -1.450 0.592; H 3.244 -2.908 -0.215; H 0.949 -3.441 -0.994; H 1.455 -1.865 -1.571; H -0.680 -3.636 0.700; H -0.060 -2.490 1.905; H -1.632 -2.215 1.146"}}, {"species": "AsH3", "name": "arsine", "formula": "H3As", "spin": "singlet", "starts_relaxed": {"by the learned potential": 28, "by DFT, until clearly higher": 3}, "in_PBE0-D3(BJ)": {"bonds_to_the_centre": [{"ligand": "H", "count": 3, "distances_Å": {"As–H": 1.518}, "bond_order": 1.0, "relaxed_force_constant_N_per_m": 285, "ligand's_intrinsic_charge_e": -0.01}], "angles_degrees": {"H–As–H": [92]}, "centre's_charge_e": {"intrinsic": 0.03, "Bader": 0.8}, "dipole_moment_D": 0.23, "highest_filled_level_eV": -7.91, "orbital_gap_eV": 7.56, "zero_point_energy_kJ_per_mol": 57.3, "entropy_at_298_K_J_per_mol_K": 223, "strongest_harmonic_infrared_bands_[cm⁻¹,km/mol]": [[924, 24], [1016, 21], [2198, 75], [2214, 201]], "atoms_Å": "As 0.000 0.000 0.000; H 1.333 0.724 0.058; H -0.423 0.775 -1.235; H 0.588 -1.117 -0.843"}}, {"species": "MeN=CHMe", "name": "N-methylethanimine", "formula": "C3H7N", "smiles": "CC=NC", "spin": "singlet"}], "run_times": ["search over shapes, conformers and spins, with the learned potential OrbMol-v2, 3 runs (4 to 15 atoms): 20 to 139 s each on 4 vCPUs (AMD EPYC).", "PBE0-D3(BJ) relaxations and vibrations, in the DFT code, 3 runs (4 to 15 atoms): 17 to 126 s each on 4 vCPUs (AMD EPYC).", "single points in four functionals, with PBE0's charges and bond orders, in the DFT code, 5 runs (4 to 15 atoms): 9 to 124 s each on 4 vCPUs (AMD EPYC).", "CCSD(T) in a triple-zeta basis, and MP2 in a quadruple-zeta one, in the DFT code, 3 runs (15 atoms): 86 to 144 s each on 16 vCPUs (Intel Xeon).", "CCSD(T) in a triple-zeta basis, and MP2 in a quadruple-zeta one, in the DFT code (4 atoms): 5 s on 4 vCPUs (Intel Xeon).", "CCSD(T) in a triple-zeta basis, and MP2 in a quadruple-zeta one, in the DFT code (11 atoms): 18 s on 8 vCPUs (AMD EPYC).", "search for the saddle point, with the learned potential OrbMol-v2 (15 atoms): 282 s on 4 vCPUs (Intel Xeon).", "PBE0-D3(BJ) saddle search and vibrations, in the DFT code (15 atoms): 352 s on 4 vCPUs (AMD EPYC).", "ωB97M-V saddle search, relaxations and vibrations, in the DFT code (15 atoms): 169 s on 8 vCPUs (AMD EPYC)."]}